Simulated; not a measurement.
{"formula": "Zr2PdPtCu2In2", "space_group": "P-4m2", "property": "relaxed structure and formation energy", "method": {"name": "r²SCAN", "program": "dft", "known_error": "On alloys and other crystals with few anions or none in our tests, it missed measured formation enthalpies by 0.05 eV per atom and volumes by 1.5% on average. Its competing phases and elements may have used any of our builds. Put on one zero, their energies agreed within 0.13 meV per atom in nine of ten, but about one magnetic run in fifty ended in another state."}, "notes": ["A learned potential took the relaxation's first steps, and DFT finished it. No distortion of lower symmetry was looked for, except any that an order of spins or orbitals brings, so the crystal may be unstable against one.", "The values with spin–orbit coupling rest on a further run, with no atom moved. All the others leave it out.", "The hull is built from a list of measured and predicted phases of these elements, in the same method. Most of those were relaxed by a learned potential and then loosely by DFT, which in a few left the potential's cell as it was.", "In our tests the cohesive energies of 22 transition metals missed by 0.4 eV per atom on average, and a compound carries its elements' errors in proportion.", "The states at the Fermi level are averaged over about 0.1 eV.", "A label such as Cu1 counts that element's sites, in the structure's order.", "Our list of phases has no other structure of this formula, so none was compared."], "values": {"formation_energy_eV_per_atom": -0.598, "energy_above_hull_meV_per_atom": 28, "cohesive_energy_eV_per_atom": 4.82, "band_gap_eV": 0.0, "states_at_fermi_level_per_eV_per_atom": 0.37, "unenhanced_sommerfeld_coefficient_mJ_per_K2_per_mol_of_atoms": 0.88, "density_g_per_cm3": 10.16, "volume_Å3_per_atom": 17.18, "magnetic_order": "none", "formation_energy_with_spin_orbit_eV_per_atom": -0.593, "band_gap_with_spin_orbit_eV": 0.0, "states_at_fermi_level_with_spin_orbit_per_eV_per_atom": 0.38, "dimensions_of_bonding": 3, "is_polar": false, "nearest_neighbours_Å": {"Cu–In": 2.8, "Pd–In": 2.8, "Zr–Cu": 2.8, "Zr–Pt": 2.8}, "neighbours": {"Zr": "2 Pt at 2.80 Å, 4 Cu (2 at 2.80 and 2 at 2.83 Å), 2 Pd at 2.83 Å and 6 In (5 at 3.25 and 1 at 3.26 Å)", "Pd": "4 In at 2.80 Å, 4 Zr at 2.83 Å and 6 Cu at 3.25 Å", "Pt": "4 Zr at 2.80 Å, 4 In at 2.83 Å and 6 Cu at 3.25 Å", "Cu1": "4 In at 2.80 Å, 4 Zr at 2.83 Å, 4 Pd at 3.25 Å and 2 Pt at 3.25 Å", "Cu2": "4 Zr at 2.80 Å, 4 In at 2.83 Å, 4 Pt at 3.25 Å and 2 Pd at 3.25 Å", "In": "2 Pd at 2.80 Å, 4 Cu (2 at 2.80 and 2 at 2.83 Å), 2 Pt at 2.83 Å and 6 Zr (5 at 3.25 and 1 at 3.26 Å)"}, "lowest_mixture_of_other_formulas": [{"formula": "Zr3PdPt2In3", "space_group": "P-62m", "share_of_atoms": 0.422, "formation_energy_eV_per_atom": -0.863, "structure_is_from": "OQMD"}, {"formula": "ZrPdCu4", "space_group": "F-43m", "share_of_atoms": 0.281, "formation_energy_eV_per_atom": -0.342, "structure_is_from": "OQMD"}, {"formula": "Cu2ZrIn", "space_group": "Fm-3m", "share_of_atoms": 0.125, "formation_energy_eV_per_atom": -0.281, "structure_is_from": "the Materials Project"}, {"formula": "ZrPtIn", "space_group": "P-62c", "share_of_atoms": 0.094, "formation_energy_eV_per_atom": -0.932, "structure_is_by_analogy": true}, {"formula": "Pd2In3", "space_group": "P-3m1", "share_of_atoms": 0.078, "formation_energy_eV_per_atom": -0.556, "structure_is_from": "the Materials Project"}], "energy_above_that_mixture_meV_per_atom": 28}, "structure": {"cell": {"a": 4.597, "c": 6.505}, "sites": [["Zr", "2g", 0, 0.5, 0.2541], ["Pd", "1a", 0, 0, 0], ["Pt", "1c", 0.5, 0.5, 0.5], ["Cu", "1b", 0.5, 0.5, 0], ["Cu", "1d", 0, 0, 0.5], ["In", "2g", 0, 0.5, 0.7551]], "relaxed_in": "r²SCAN", "before_relaxation": {"source": "a calculated one from the Open Quantum Materials Database", "space_group": "P-4m2", "cell": {"a": 4.628, "c": 6.557}, "sites": [["Zr", "2g", 0, 0.5, 0.2544], ["Pd", "1a", 0, 0, 0], ["Pt", "1c", 0.5, 0.5, 0.5], ["Cu", "1b", 0.5, 0.5, 0], ["Cu", "1d", 0, 0, 0.5], ["In", "2g", 0, 0.5, 0.7556]]}}, "notes_on_the_results": {"notes": ["The formation energy is relative to ω-Zr (lower in r²SCAN than its usual form), fcc Pd (ferromagnetic in r²SCAN, unlike the real metal; the moments lower that metal by about 10 meV per Pd atom), fcc Pt, fcc Cu and tetragonal In.", "No lower state came from starting with parallel spins."]}, "run_times": {"relaxation_and_ground_state": ["The learned potential PET-MAD, first guess at the structure, which DFT may not use (8 atoms): 11 s on 4 vCPUs (AMD EPYC).", "r²SCAN single point, 5 runs (8 atoms): from 12 s (256 k-points, light settings) to 20 s (640 k-points) on 4 vCPUs (AMD EPYC), summing to 83 s.", "r²SCAN relaxation (8 atoms, 256 k-points, 4 steps): 21 s on 4 vCPUs (AMD EPYC).", "r²SCAN single point with band energies (8 atoms, 360 k-points, bands at 157 k-points): 33 s on 4 vCPUs (AMD EPYC).", "r²SCAN single point with density of states (8 atoms, 245 k-points, 1,960-point k-mesh for the density of states): 22 s on 4 vCPUs (Intel Xeon).", "r²SCAN+SOC single point with density of states (8 atoms, 245 k-points, 1,960-point k-mesh for the density of states): 38 s on 16 vCPUs (AMD EPYC).", "Together these used 21 vCPU-minutes."]}}